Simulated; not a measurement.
{"title": "Co-reactant's ligand exchange, on hydroxylated wurtzite ZnO(0001), with 5.6 bridging OH per nm²: first InEt₃ binds at O–H and loses Et as C₂H₆; and in this step H₂O replaces the grafted group's Et with OH, releasing C₂H₆", "sort": "co-reactant's ligand exchange", "process": "Steps of this sort occur in a co-reactant's half-cycle of atomic layer deposition. These molecules and this surface are one of many combinations that were calculated for comparison, and need not be a working process.", "equation": "O–InEt₂* + H₂O → O–InEt(OH)* + C₂H₆", "notation": "A star marks what is bound to the surface. The atoms before a grafted atom count the surface's hydrogens that its ligands have taken, and it may be bonded to more. Et is ethyl.", "surface": "hydroxylated wurtzite ZnO(0001), with 5.6 bridging OH per nm², carrying the product of O–H* + InEt₃ → O–InEt₂* + C₂H₆. Its In atom is bonded to one O and one OH of the face's own", "molecules": ["InEt₃, triethylindium", "H₂O, water", "C₂H₆, ethane"], "series": [{"series": "on several surfaces: first InEt₃ binds at X–H and loses Et as C₂H₆; and in this step H₂O replaces the grafted group's Et with OH, releasing C₂H₆", "what_changes": "the surface", "here": "hydroxylated wurtzite ZnO(0001), with 5.6 bridging OH per nm²"}, {"series": "on hydroxylated wurtzite ZnO(0001), with 5.6 bridging OH per nm²: first MEt₃ binds at O–H and loses Et as C₂H₆; and in this step H₂O replaces the grafted group's Et with OH, releasing C₂H₆", "what_changes": "the central atom M", "here": "In"}, {"series": "on hydroxylated wurtzite ZnO(0001), with 5.6 bridging OH per nm²: first InL₃ binds at O–H and loses L as HL; and in this step H₂O replaces the grafted group's L with OH, releasing HL", "what_changes": "the ligand L", "here": "Et"}], "method": {"slab": "The slab was cut from the bulk crystal, with 4 bilayers, of which the lowest 2 are held. It has one OH for every two top Zn, at places that were sought with the learned potential PET-MAD and ranked in r²SCAN+rVV10. Its back has H on half of the O, which fills its bands. The cell has r²SCAN+rVV10's own lattice constants. The slab is undoped, so the field of the crystal's spontaneous polarisation isn't screened by carriers. For this record DFT relaxed all but the 54 held atoms of the slab's 128 (InZn₄₈C₄H₂₁O₅₄), in a periodic cell of 11.17 by 11.17 Å at 120° (1.08 nm²) that is 30 Å high.", "dft": "Plane-wave PAW DFT in our DFT code, with a cutoff of 540 eV (around which the plane waves fade out), the Γ point alone, Gaussian smearing of 0.01 eV and a dipole correction. Each gas is one molecule in a box, at the same cutoff. Structures were converged on r²SCAN+rVV10's own forces, to 0.03 eV/Å unless a doubt says otherwise, by our optimiser, in which a learned potential only chooses the next point. Each energy is then a single point with a search for lower electronic states, magnetic ones included. The values in HSE06-D3(BJ), rev-vdW-DF2, RPBE and ωB97M-V are such single points on r²SCAN+rVV10's structures, and not those methods' own minima or saddles. RPBE has no dispersion term, so can put a state that dispersion binds, as it does a large adsorbed molecule, far too high.", "search": "Paths were searched with the potential PET-MAD (PET-MAD-S 1.6, learned from r²SCAN without spin), with D3(BJ) added. From 6 choices of reacting atoms it relaxed 287 poses with the bonds half made, tried to climb from 34 of them to saddles, and drove the bonds from 20 other starts, and found 37 paths, repeats included. The choices were of these sorts: at the grafted In, with the molecule's hydrogen going straight to the Et; at the grafted In, with the molecule's proton passed on by an OH bonded to three Zn; at the grafted In, with the molecule's proton passed on by an OH bonded to one In and one Zn. A second learned potential made 175 further searches for saddles and relaxed 200 poses of the adsorbed gas. 7 of the lowest paths were then tried in DFT. The record gives one that runs downhill from the gas if there is one, and otherwise the lowest, preferring those without side reactions. Each saddle has a negative curvature in DFT, and was followed down on both sides. A lower path, or another reaction altogether, may exist. Any barrier between the gas and the path's start wasn't searched for in DFT.", "zero_point_terms": "They are harmonic, from the vibrations of 18 atoms at and around the reacting bonds, with all the others held. Each is for r²SCAN+rVV10's own states, and needn't suit a method whose value is between others.", "warnings": "The optimiser's points go through the program's interface for dynamics, which can warn of a trajectory's energy whenever the search jumps to an unrelated structure. A real change of electronic state at a given structure shows against its single point, and is then listed as a doubt."}, "known_errors": ["This sort of step missed our check against measurements. Against 4 measured apparent activation energies, of silanes with silica's OH and of water with Al–CH₃, with zero-point terms added, r²SCAN+rVV10 was off by 0.27 eV on average (31% of their mean size), and too low in 2. On the same structures the error was 0.26 eV (30%) in HSE06-D3(BJ), 0.28 eV (33%) in rev-vdW-DF2, 0.48 eV (56%) in RPBE. Of 5 differences over 0.3 eV between those cases, r²SCAN+rVV10 had the right sign in 3, and was off by 0.45 eV (55%) on average. One reference was measured in supercritical CO₂, and one is our slope through two measured rates. No barrier of a metal precursor, or on a nitride, was checked. As a rough test of energies, one molecule's ligand exchanges in r²SCAN+rVV10 released this share of a whole cycle's measured heat, which includes the film's condensation: 72% for Al₂O₃.", "In 97 random steps of this kind, searched with one potential, a second search with twice the tries found a path more than 0.1 eV lower, or one with no barrier, in 16, where barriers averaged 0.9 eV. Three slower ones hadn't ended, and neither search can find a mechanism that wasn't among its routes.", "On our structures, mostly of non-metals, VASP's single points repeated 133 of r²SCAN+rVV10's barriers to 0.008 eV on average (1% of their mean size), and 159 reaction energies to 0.012 eV (1%). A finer k-mesh moved such values by under 0.01 eV on average (under 1%), and by 0.17 eV at most.", "Energies are electronic ones, extrapolated to no smearing, with no zero-point, thermal or entropy terms and no spin–orbit coupling. They hold for this slab and coverage, and the slab's size wasn't varied for this case."], "doubts": ["Some of these results are doubtful; see the notes after them."], "reacting_bonds": {"site_and_mechanism": "at the grafted In, with the molecule's proton passed on by an OH bonded to one In and one Zn", "bonds_to_form": ["In114–O129", "H130–O106", "H111–C116"], "bonds_to_break": ["O129–H130", "O106–H111", "In114–C116"]}, "outcome": "One saddle was found on the path.", "values": [{"quantity": "barrier, for a later part of the step", "definition": "The energy of the saddle less that of the adsorbed complex. The path itself starts 0.75 eV above the latter, and no barrier between those two was calculated.", "eV": {"r²SCAN+rVV10": 1.52, "HSE06-D3(BJ)": 1.66, "rev-vdW-DF2": 1.49, "RPBE": 1.43, "ωB97M-V": 1.68}, "agreement": "The slab's 4 methods with dispersion span 0.19 eV, or 12% of r²SCAN+rVV10's value.", "zero_point_term_to_add_eV": {"r²SCAN+rVV10": -0.13}}, {"quantity": "saddle's energy from the gas, for a later part of the step", "definition": "The energy of the saddle less that of the reactants apart. It's negative where the saddle lies below the gas's level.", "eV": {"r²SCAN+rVV10": 0.09, "HSE06-D3(BJ)": 0.25, "rev-vdW-DF2": 0.18, "RPBE": 0.64, "ωB97M-V": 0.37}, "agreement": "The slab's 4 methods with dispersion agree on the sign, and span 0.28 eV. RPBE, without dispersion, has the same sign as r²SCAN+rVV10.", "zero_point_term_to_add_eV": {"r²SCAN+rVV10": 0.01}}, {"quantity": "reverse barrier, for a part of the step", "definition": "The energy of the saddle less that of the path's end.", "eV": {"r²SCAN+rVV10": 1.5, "HSE06-D3(BJ)": 1.52, "rev-vdW-DF2": 1.48, "RPBE": 1.81, "ωB97M-V": 1.68}, "agreement": "The slab's 4 methods with dispersion span 0.20 eV, or 13% of r²SCAN+rVV10's value.", "zero_point_term_to_add_eV": {"r²SCAN+rVV10": -0.12}}, {"quantity": "adsorption energy", "definition": "The energy of the adsorbed complex less that of the reactants apart. It's negative where the gas binds. The value includes a change of the surface's own, in which Zn99–O105 parted. Only places near the reacting sites were searched.", "eV": {"r²SCAN+rVV10": -1.43, "HSE06-D3(BJ)": -1.41, "rev-vdW-DF2": -1.3, "RPBE": -0.79, "ωB97M-V": -1.31}, "agreement": "The slab's 4 methods with dispersion agree on the sign, and span 0.13 eV, or 9% of r²SCAN+rVV10's value. RPBE, without dispersion, has the same sign as r²SCAN+rVV10.", "zero_point_term_to_add_eV": {"r²SCAN+rVV10": 0.14}}, {"quantity": "reaction energy", "definition": "The energy of the products apart less that of the reactants apart. It's negative where the step releases energy. The surface after was relaxed from this path's end, and may not be in its lowest form.", "eV": {"r²SCAN+rVV10": -1.02, "HSE06-D3(BJ)": -0.91, "rev-vdW-DF2": -1.03, "RPBE": -1.49, "ωB97M-V": -0.92}, "agreement": "The slab's 4 methods with dispersion agree on the sign, and span 0.12 eV, or 12% of r²SCAN+rVV10's value. RPBE, without dispersion, has the same sign as r²SCAN+rVV10.", "zero_point_term_to_add_eV": {"r²SCAN+rVV10": 0.1}}, {"quantity": "reaction energy to the lowest product found", "definition": "The same equation's energy, to the lowest product of a separate search over sites and conformers, which a learned potential proposed and DFT relaxed. No path to that product was calculated. This case's series take this value. Its route or site, before it relaxed: at the grafted In, with the molecule's hydrogen going straight to the Et. In it In114 is bonded to O103, O129, C123 and O106; O129 is bonded to H131, Zn97 and In114.", "eV": {"r²SCAN+rVV10": -1.13, "HSE06-D3(BJ)": -1.01, "rev-vdW-DF2": -1.08, "RPBE": -1.55, "ωB97M-V": -1.06}, "agreement": "The slab's 4 methods with dispersion agree on the sign, and span 0.12 eV, or 11% of r²SCAN+rVV10's value. RPBE, without dispersion, has the same sign as r²SCAN+rVV10."}, {"quantity": "reaction energy before anything leaves", "definition": "The energy of the path's end less that of the reactants apart.", "eV": {"r²SCAN+rVV10": -1.41, "HSE06-D3(BJ)": -1.27, "rev-vdW-DF2": -1.3, "RPBE": -1.17, "ωB97M-V": -1.32}, "agreement": "The slab's 4 methods with dispersion agree on the sign, and span 0.14 eV, or 10% of r²SCAN+rVV10's value. RPBE, without dispersion, has the same sign as r²SCAN+rVV10.", "zero_point_term_to_add_eV": {"r²SCAN+rVV10": 0.13}}, {"quantity": "desorption energy of what leaves", "definition": "The energy of the products apart less that of the path's end. It includes the surface's relaxation afterwards, and no barrier to it was searched for.", "eV": {"r²SCAN+rVV10": 0.39, "HSE06-D3(BJ)": 0.36, "rev-vdW-DF2": 0.27, "RPBE": -0.32, "ωB97M-V": 0.39}, "agreement": "The slab's 4 methods with dispersion agree on the sign, and span 0.12 eV, or 31% of r²SCAN+rVV10's value. RPBE, without dispersion, has the opposite sign to r²SCAN+rVV10.", "zero_point_term_to_add_eV": {"r²SCAN+rVV10": -0.03}}], "notes": ["No rate is given, since the barrier or the vibrations that were calculated don't support one."], "states": {"about": "All of these are r²SCAN+rVV10's, unless a key names another method. An atom's number is its place in the cell, and a bonded neighbour is any atom within about 1.3 times the sum of the covalent radii, which at a saddle can be a mere contact. Energies count from the surface before the step, with any arriving gas far away. An imaginary wavenumber is from DFT's curvature along a direction that the optimiser's model gave, so its size is a lower limit. Stiff vibrations are the harmonic ones above 1300 cm⁻¹, of the atoms around the reacting bonds alone. A slab's gap and edges are those of the whole thin slab at its k-points, surface states and underside included, so they aren't the material's own. Where a molecule has no bound empty level, its LUMO is a state of its box. The dipole is the whole cell's, and is positive where its positive end is on top.", "in_order": [{"state": "the surface before the step", "is": "a minimum", "lengths_Å": {"H111–C116": 4.12, "O106–H111": 0.97, "In114–C116": 2.19}, "bonded_neighbours_Å": {"O106": "H111 0.97, Zn102 1.97, In114 2.18", "H111": "O106 0.97", "In114": "O103 2.12, O106 2.18, C123 2.18, C116 2.19", "C116": "H121 1.09, H120 1.10, C115 1.53, In114 2.19"}, "bader_charges_e": {"O106": -1.29, "H111": 0.59, "In114": 1.44, "C116": -0.3}, "gap_eV": {"r²SCAN+rVV10": 1.61, "HSE06-D3(BJ)": 2.81}, "band_edges_from_the_vacuum_eV": {"r²SCAN+rVV10": {"highest_filled": -5.07, "lowest_empty": -3.46}, "HSE06-D3(BJ)": {"highest_filled": -5.79, "lowest_empty": -2.98}}, "dipole_e_Å": -0.15}, {"state": "the arriving gas", "is": "a molecule of H₂O", "lengths_Å": {"O129–H130": 0.96}, "stiff_vibrations_per_cm": [1642, 3811, 3913], "bonded_neighbours_Å": {"O129": "H130 0.96, H131 0.96", "H130": "O129 0.96"}, "bader_charges_e": {"O129": -1.13, "H130": 0.57}, "homo_lumo_gap_eV": {"r²SCAN+rVV10": 7.22, "HSE06-D3(BJ)": 7.97}}, {"state": "the adsorbed complex", "is": "a minimum off the path, the lowest that was found with the gas whole, which may lie at another site", "energy_eV": -1.43, "lengths_Å": {"O129–H130": 0.99, "O129–Zn99": 2.03, "H131–O105": 1.59}, "bonded_neighbours_Å": {"Zn99": "O81 1.93, O90 1.95, O87 1.96, O129 2.03", "O105": "H110 0.96, Zn94 1.94", "O129": "H130 0.99, H131 1.01, Zn99 2.03", "H130": "O129 0.99", "H131": "O129 1.01"}, "bader_charges_e": {"Zn99": 1.3, "O105": -1.25, "O129": -1.27, "H130": 0.63, "H131": 0.65, "sum over the atoms from the gas": 0.0}, "gap_eV": {"r²SCAN+rVV10": 1.64, "HSE06-D3(BJ)": 2.73}, "dipole_e_Å": -0.31, "other_bonds_since_the_reactants": "Zn99–O129 formed, and Zn96–O108 and Zn99–O105 parted"}, {"state": "the path's start", "is": "a minimum", "energy_eV": -0.68, "lengths_Å": {"In114–O129": 2.28, "H130–O106": 1.01, "H111–C116": 2.36, "O129–H130": 1.63, "O106–H111": 0.97, "In114–C116": 2.2}, "other_bonds_since_the_reactants": "Zn96–O106 and Zn102–O129 formed, and Zn96–O104, Zn96–O108, Zn102–O106 and O106–In114 parted"}, {"state": "the saddle", "is": "a saddle", "energy_eV": 0.09, "lengths_Å": {"In114–O129": 2.13, "H130–O106": 0.97, "H111–C116": 1.37, "O129–H130": 2.02, "O106–H111": 1.3, "In114–C116": 2.43}, "angles_deg": {"H130–O129–In114": 93, "C116–In114–O129": 109, "O129–H130–O106": 135, "H111–O106–H130": 98, "O106–H111–C116": 161, "In114–C116–H111": 71}, "imaginary_wavenumber_per_cm": 1152, "bonded_neighbours_Å": {"O106": "H130 0.97, Zn96 2.02", "H111": "C116 1.37", "In114": "O103 2.04, O129 2.13, C123 2.17, C116 2.43", "C116": "H120 1.10, H121 1.10, H111 1.37, C115 1.53, In114 2.43", "O129": "H131 0.98, Zn102 2.00, In114 2.13", "H130": "O106 0.97"}, "bader_charges_e": {"O106": -1.24, "H111": 0.42, "In114": 1.54, "C116": -0.37, "O129": -1.29, "H130": 0.58}, "gap_eV": {"r²SCAN+rVV10": 1.62, "HSE06-D3(BJ)": 2.92}, "dipole_e_Å": -0.18, "other_bonds_since_the_reactants": "Zn96–O106 and Zn102–O129 formed, and Zn95–O103, Zn96–O104, Zn96–O108, Zn102–O106 and O106–In114 parted"}, {"state": "the path's end", "is": "a minimum", "energy_eV": -1.41, "lengths_Å": {"In114–O129": 2.1, "H130–O106": 0.97, "H111–C116": 1.09, "O129–H130": 2.88, "O106–H111": 2.85, "In114–C116": 3.93}, "bonded_neighbours_Å": {"O106": "H130 0.97, Zn96 2.03, In114 2.19", "H111": "C116 1.09", "In114": "O103 2.05, O129 2.10, O106 2.19, C123 2.16", "C116": "H121 1.09, H120 1.09, H111 1.09, C115 1.52", "O129": "H131 0.98, Zn102 1.97, In114 2.10", "H130": "O106 0.97"}, "bader_charges_e": {"O106": -1.25, "H111": 0.0, "In114": 1.63, "C116": 0.05, "O129": -1.3, "H130": 0.57}, "gap_eV": {"r²SCAN+rVV10": 1.57, "HSE06-D3(BJ)": 2.78}, "dipole_e_Å": -0.24, "other_bonds_since_the_reactants": "Zn96–O106 and Zn102–O129 formed, and Zn95–O103, Zn96–O104, Zn96–O108 and Zn102–O106 parted"}, {"state": "the surface after the step", "is": "a minimum", "lengths_Å": {"In114–O129": 2.1, "H130–O106": 0.97, "O129–H130": 2.89}, "stiff_vibrations_per_cm": [1455, 3045, 3091, 3486, 3682], "bonded_neighbours_Å": {"O106": "H130 0.97, Zn96 2.03, In114 2.19", "In114": "O103 2.05, O129 2.10, O106 2.19, C123 2.16", "O129": "H131 0.98, Zn102 1.97, In114 2.10", "H130": "O106 0.97"}, "bader_charges_e": {"O106": -1.25, "In114": 1.62, "O129": -1.3, "H130": 0.57}, "gap_eV": {"r²SCAN+rVV10": 1.55, "HSE06-D3(BJ)": 2.76}, "band_edges_from_the_vacuum_eV": {"r²SCAN+rVV10": {"highest_filled": -5.24, "lowest_empty": -3.69}, "HSE06-D3(BJ)": {"highest_filled": -6.03, "lowest_empty": -3.27}}, "dipole_e_Å": -0.28, "other_bonds_since_the_reactants": "Zn96–O106 and Zn102–O129 formed, and Zn95–O103, Zn96–O104, Zn96–O108 and Zn102–O106 parted"}, {"state": "the leaving gas", "is": "a molecule of C₂H₆", "lengths_Å": {"H111–C116": 1.09}, "bonded_neighbours_Å": {"H111": "C116 1.09", "C116": "H111 1.09, H121 1.09, H120 1.09, C115 1.52"}, "bader_charges_e": {"H111": -0.02, "C116": 0.06}, "homo_lumo_gap_eV": {"r²SCAN+rVV10": 8.37, "HSE06-D3(BJ)": 8.77}}]}, "structures": {"about": "Positions in Å of the reacting groups and the atoms that hold them, with the vacuum along +z. The slab is periodic in its plane, so two bonded atoms may be printed a cell apart. The minima and saddles are r²SCAN+rVV10's.", "the path's start": "Zn96 -4.76 7.98 15.38; Zn102 -2.00 6.43 15.30; O103 -0.21 9.44 16.65; O106 -4.16 7.83 17.41; H111 -3.89 8.66 17.81; In114 -0.76 8.42 18.39; C115 -2.81 10.81 18.40; C116 -2.34 9.66 19.29; H117 -3.53 11.48 18.90; H118 -3.31 10.47 17.48; H119 -1.97 11.42 18.06; H120 -3.18 9.05 19.65; H121 -1.89 10.07 20.19; C123 0.96 7.44 19.30; O129 -1.81 6.72 17.30; H130 -3.34 7.25 17.45; H131 -1.49 5.85 17.61", "the saddle": "Zn96 -4.73 8.01 15.47; Zn102 -2.03 6.39 15.27; O103 -0.37 9.24 16.75; O106 -4.09 7.95 17.39; H111 -3.24 8.57 18.17; In114 -0.96 8.01 18.26; C115 -2.83 10.79 18.41; C116 -2.74 9.43 19.10; H117 -2.97 11.61 19.12; H118 -3.68 10.81 17.72; H119 -1.93 11.00 17.82; H120 -3.61 9.23 19.72; H121 -1.93 9.46 19.85; C123 0.58 7.26 19.60; O129 -1.82 6.33 17.26; H130 -3.69 7.07 17.44; H131 -1.37 5.48 17.42", "the path's end": "Zn96 -4.70 8.03 15.50; Zn102 -2.03 6.34 15.26; O103 -0.65 9.04 16.89; O106 -3.93 8.17 17.38; H111 -4.02 9.99 19.57; In114 -1.89 7.97 18.13; C115 -2.96 11.43 18.37; C116 -3.88 11.07 19.52; H117 -2.86 12.52 18.26; H118 -3.34 11.04 17.42; H119 -1.95 11.02 18.50; H120 -4.87 11.51 19.39; H121 -3.48 11.41 20.47; C123 -1.83 7.94 20.30; O129 -1.89 6.09 17.21; H130 -4.40 7.40 17.72; H131 -1.31 5.32 17.39"}, "notes_on_the_results": {"doubts": ["The path's start lies 0.75 eV above the adsorbed complex. No path up to it was converged, so a higher saddle may lie there. Or a much easier way may start from that complex.", "At the path's start O129–H130 parted already. No saddle was located for that, and one may lie higher.", "In the adsorbed complex, from which the barrier counts, the gas is bonded to Zn99 and not to the reacting site. By the saddle that hold has given way to Zn102–O129, and the value includes that change."]}, "run_times": ["search for the lowest product with the learned potential PET-MAD and D3(BJ), 2 runs (131 to 136 atoms): 313 to 438 s each on 16 vCPUs (AMD EPYC, Intel Xeon).", "first guesses at the step's saddles with the learned potential PET-MAD and D3(BJ), 2 runs (131 to 136 atoms): 573 to 767 s each on 16 vCPUs (AMD EPYC).", "relaxations with a learned potential, and not DFT, 3 runs (123 to 131 atoms): 33 to 67 s each on one shared H100.", "checks of the proposed structures with the learned potential PET-MAD and D3(BJ), 3 runs (131 to 136 atoms): 46 to 222 s each on 8 vCPUs (AMD EPYC, Intel Xeon).", "r²SCAN+rVV10 relaxation in our DFT code, with the learned potential PET-MAD choosing the steps, 15 runs (114 to 131 atoms): 33 to 176 s each on 16 vCPUs (AMD EPYC, Intel Xeon).", "r²SCAN+rVV10 single point in our DFT code, with a search for lower electronic states, 18 runs (114 to 131 atoms): 41 to 244 s each on 16 vCPUs (AMD EPYC, AMD EPYC 9755, Intel Xeon, Intel Xeon 6975P-C).", "r²SCAN+rVV10 relaxation of a molecule in our DFT code, with the learned potential PET-MAD choosing the steps, 4 runs (3 to 22 atoms): 12 to 57 s each on 8 vCPUs (AMD EPYC, Intel Xeon).", "r²SCAN+rVV10 single point of a molecule in our DFT code, with a search for lower electronic states, 4 runs (3 to 22 atoms): 15 to 46 s each on 8 vCPUs (AMD EPYC, AMD EPYC 9755, Intel Xeon).", "search for the step's paths with the learned potential PET-MAD and D3(BJ) (131 atoms): 7,591 s on 16 vCPUs (AMD EPYC).", "searches for saddles and their ends with a learned potential, and not DFT, 3 runs (131 atoms): 46 to 652 s each on one shared H100.", "turning groups about their bonds, with no energies: 3 s on 4 vCPUs (AMD EPYC).", "r²SCAN+rVV10 search for saddles and their ends in our DFT code, with the learned potential PET-MAD choosing the steps (131 atoms): 2,328 s on 16 vCPUs (Intel Xeon).", "rev-vdW-DF2 single point in our DFT code, with a search for lower electronic states, 2 runs (123 to 128 atoms): 97 to 107 s each on 16 vCPUs (Intel Xeon).", "RPBE single point in our DFT code, with a search for lower electronic states, 2 runs (123 to 128 atoms): 29 to 49 s each on 16 vCPUs (AMD EPYC).", "HSE06-D3(BJ) single point in our DFT code, with a search for lower electronic states, 2 runs (123 to 128 atoms): 329 to 396 s each on 16 vCPUs (AMD EPYC, Intel Xeon).", "ωB97M-V single point in our DFT code, with a search for lower electronic states, 2 runs (123 to 128 atoms): 915 to 1,609 s each on 16 vCPUs (AMD EPYC 9755, Intel Xeon).", "rev-vdW-DF2 single point of a molecule in our DFT code, with a search for lower electronic states, 2 runs (3 to 8 atoms): 11 to 20 s each on 8 vCPUs (AMD EPYC).", "RPBE single point of a molecule in our DFT code, with a search for lower electronic states, 2 runs (3 to 8 atoms): 6 to 14 s each on 8 vCPUs (AMD EPYC).", "HSE06-D3(BJ) single point of a molecule in our DFT code, with a search for lower electronic states, 2 runs (3 to 8 atoms): 12 to 25 s each on 8 vCPUs (AMD EPYC).", "ωB97M-V single point of a molecule in our DFT code, with a search for lower electronic states, 2 runs (3 to 8 atoms): 34 to 59 s each on 8 vCPUs (AMD EPYC).", "rev-vdW-DF2 single points on 4 structures in our DFT code, with a search for lower electronic states (131 atoms): 280 s on 16 vCPUs (AMD EPYC 9755).", "RPBE single points on 4 structures in our DFT code, with a search for lower electronic states (131 atoms): 226 s on 16 vCPUs (Intel Xeon).", "HSE06-D3(BJ) single points on 4 structures in our DFT code, with a search for lower electronic states (131 atoms): 943 s on 16 vCPUs (AMD EPYC).", "ωB97M-V single points on 4 structures in our DFT code, with a search for lower electronic states (131 atoms): 4,070 s on 16 vCPUs (AMD EPYC 9755).", "r²SCAN+rVV10 force constants by finite differences in our DFT code, 5 runs (123 to 131 atoms): 730 to 2,353 s each on 16 vCPUs (AMD EPYC, Intel Xeon).", "r²SCAN+rVV10 force constants by finite differences in our DFT code, 2 runs (3 to 8 atoms): 35 to 158 s each on 8 vCPUs (AMD EPYC)."]}